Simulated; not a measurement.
{"series": "Ions by the loss of Me from GeMeₙEt, in the gas", "what_changes": "the number of Me ligands, n", "about": "These values are gathered from the members' own records, and the series may have further members that aren't given here. A pair of members is compared in the methods that have both. The methods disagree on it if two put it in opposite orders, each by more than any stated margin, and it's otherwise too close to tell if one is within that margin. Signs are counted likewise. A percentage is null where the mean size is within the margin. Agreement between methods doesn't show that they're right.", "quantities": [{"quantity": "the threshold at 0 K of dissociative attachment, with the electron on what is lost, in eV", "methods_and_checks": ["A threshold is the least energy that an electron has to bring for the parts at rest, with no barrier or resonance calculated, and a negative one means that the step gives out energy. Single points in PySCF, in a triple-zeta basis with diffuse functions (quadruple zeta for CCSD(T)), on ωB97X-D3(BJ) structures, with a shared spin–orbit shift and, unless the value is vertical, zero-point energy. A member may never have been made. Each ion has the lowest form that any start reached. Other isomers weren't searched for, and may lie lower. Thresholds of attachment aren't checked against measurements."], "members": [{"member": "e⁻ + GeMeEt → GeEt + CH3⁻", "ωB97M-V": 2.68, "PBE0-D3(BJ)": 2.74, "r²SCAN-D4": 2.66, "B2GP-PLYP-D3(BJ)": 2.74, "CCSD(T)": 2.69}, {"member": "e⁻ + GeMe2Et → GeMeEt + CH3⁻", "ωB97M-V": 1.96, "PBE0-D3(BJ)": 2.2, "r²SCAN-D4": 2.19, "B2GP-PLYP-D3(BJ)": 2.1, "CCSD(T)": 2.01}, {"member": "e⁻ + GeMe3Et → GeMe2Et + CH3⁻", "ωB97M-V": 3.39, "PBE0-D3(BJ)": 3.41, "r²SCAN-D4": 3.29, "B2GP-PLYP-D3(BJ)": 3.44, "CCSD(T)": 3.43}], "agreement": {"margin": 0.05, "all methods": {"on_each_member's_sign": {"agree": 3, "disagree": 0}, "on_each_pair's_order": {"agree": 3, "disagree": 0}}, "PBE0-D3(BJ) against ωB97M-V": {"on_each_member's_sign": {"agree": 3, "disagree": 0}, "on_each_pair's_order": {"agree": 3, "disagree": 0}, "mean_difference": 0.107, "mean_absolute_difference_as_percent_of_the_mean_size": 4.0, "mean_absolute_difference_in_changes_between_members_as_percent_of_their_mean_size": 15.4}, "r²SCAN-D4 against ωB97M-V": {"on_each_member's_sign": {"agree": 3, "disagree": 0}, "on_each_pair's_order": {"agree": 3, "disagree": 0}, "mean_difference": 0.0367, "mean_absolute_difference_as_percent_of_the_mean_size": 4.4, "mean_absolute_difference_in_changes_between_members_as_percent_of_their_mean_size": 23.1}, "B2GP-PLYP-D3(BJ) against ωB97M-V": {"on_each_member's_sign": {"agree": 3, "disagree": 0}, "on_each_pair's_order": {"agree": 3, "disagree": 0}, "mean_difference": 0.0833, "mean_absolute_difference_as_percent_of_the_mean_size": 3.1, "mean_absolute_difference_in_changes_between_members_as_percent_of_their_mean_size": 6.3}, "CCSD(T) against ωB97M-V": {"on_each_member's_sign": {"agree": 3, "disagree": 0}, "on_each_pair's_order": {"agree": 3, "disagree": 0}, "mean_difference": 0.0333, "mean_absolute_difference_as_percent_of_the_mean_size": 1.2, "mean_absolute_difference_in_changes_between_members_as_percent_of_their_mean_size": 2.8}}}, {"quantity": "the threshold at 0 K of dissociative ionisation, in eV", "methods_and_checks": ["A threshold is the least energy that an electron has to bring for the parts at rest, with no barrier or resonance calculated, and a negative one means that the step gives out energy. Single points in PySCF, in a triple-zeta basis with diffuse functions (quadruple zeta for CCSD(T)), on ωB97X-D3(BJ) structures, with a shared spin–orbit shift and, unless the value is vertical, zero-point energy. A member may never have been made. Each ion has the lowest form that any start reached. Other isomers weren't searched for, and may lie lower. The check that follows covers only the members that are marked as within it. On 16 measured thresholds of dissociative ionisation (of halomethanes, three hydrides and three carbonyls), ωB97M-V is off by a mean of 0.25 eV (2.1%), which passes the limit of 3% that was set beforehand, as do its trends."], "members": [{"member": "e⁻ + GeMeEt → GeEt⁺ + CH3 + 2 e⁻", "ωB97M-V": 9.48, "PBE0-D3(BJ)": 9.49, "r²SCAN-D4": 9.43, "B2GP-PLYP-D3(BJ)": 9.51, "CCSD(T)": 9.62}, {"member": "e⁻ + GeMe2Et → GeMeEt⁺ + CH3 + 2 e⁻", "ωB97M-V": 9.71, "PBE0-D3(BJ)": 9.7, "r²SCAN-D4": 9.62, "B2GP-PLYP-D3(BJ)": 9.7, "CCSD(T)": 9.88}, {"member": "e⁻ + GeMe3Et → GeMe2Et⁺ + CH3 + 2 e⁻", "ωB97M-V": 9.59, "PBE0-D3(BJ)": 9.52, "r²SCAN-D4": 9.44, "B2GP-PLYP-D3(BJ)": 9.56, "CCSD(T)": 9.72}], "agreement": {"margin": 0.05, "all methods": {"on_each_member's_sign": {"agree": 3, "disagree": 0}, "on_each_pair's_order": {"agree": 2, "disagree": 0, "too_close_to_tell": 1}}, "PBE0-D3(BJ) against ωB97M-V": {"on_each_member's_sign": {"agree": 3, "disagree": 0}, "on_each_pair's_order": {"agree": 2, "disagree": 0, "too_close_to_tell": 1}, "mean_difference": -0.0233, "mean_absolute_difference_as_percent_of_the_mean_size": 0.3, "mean_absolute_difference_in_changes_between_members_as_percent_of_their_mean_size": 34.8}, "r²SCAN-D4 against ωB97M-V": {"on_each_member's_sign": {"agree": 3, "disagree": 0}, "on_each_pair's_order": {"agree": 2, "disagree": 0, "too_close_to_tell": 1}, "mean_difference": -0.0967, "mean_absolute_difference_as_percent_of_the_mean_size": 1.0, "mean_absolute_difference_in_changes_between_members_as_percent_of_their_mean_size": 43.5}, "B2GP-PLYP-D3(BJ) against ωB97M-V": {"on_each_member's_sign": {"agree": 3, "disagree": 0}, "on_each_pair's_order": {"agree": 2, "disagree": 0, "too_close_to_tell": 1}, "mean_difference": -0.00333, "mean_absolute_difference_as_percent_of_the_mean_size": 0.2, "mean_absolute_difference_in_changes_between_members_as_percent_of_their_mean_size": 26.1}, "CCSD(T) against ωB97M-V": {"on_each_member's_sign": {"agree": 3, "disagree": 0}, "on_each_pair's_order": {"agree": 3, "disagree": 0}, "mean_difference": 0.147, "mean_absolute_difference_as_percent_of_the_mean_size": 1.5, "mean_absolute_difference_in_changes_between_members_as_percent_of_their_mean_size": 17.4}}}, {"quantity": "the threshold at 0 K of dissociative attachment, with the electron on what remains, in eV", "methods_and_checks": ["A threshold is the least energy that an electron has to bring for the parts at rest, with no barrier or resonance calculated, and a negative one means that the step gives out energy. Single points in PySCF, in a triple-zeta basis with diffuse functions (quadruple zeta for CCSD(T)), on ωB97X-D3(BJ) structures, with a shared spin–orbit shift and, unless the value is vertical, zero-point energy. A member may never have been made. Each ion has the lowest form that any start reached. Other isomers weren't searched for, and may lie lower. Thresholds of attachment aren't checked against measurements."], "members": [{"member": "e⁻ + GeMeEt → GeEt⁻ + CH3", "ωB97M-V": 1.97, "PBE0-D3(BJ)": 1.76, "r²SCAN-D4": 1.51, "B2GP-PLYP-D3(BJ)": 1.88, "CCSD(T)": 1.85}, {"member": "e⁻ + GeMe2Et → GeMeEt⁻ + CH3", "ωB97M-V": 1.5, "PBE0-D3(BJ)": 1.5, "r²SCAN-D4": 1.31, "B2GP-PLYP-D3(BJ)": 1.5, "CCSD(T)": 1.47}, {"member": "e⁻ + GeMe3Et → GeMe2Et⁻ + CH3", "ωB97M-V": 2.18, "PBE0-D3(BJ)": 2.2, "r²SCAN-D4": 1.99, "B2GP-PLYP-D3(BJ)": 2.2, "CCSD(T)": 2.18}], "agreement": {"margin": 0.05, "all methods": {"on_each_member's_sign": {"agree": 3, "disagree": 0}, "on_each_pair's_order": {"agree": 3, "disagree": 0}}, "PBE0-D3(BJ) against ωB97M-V": {"on_each_member's_sign": {"agree": 3, "disagree": 0}, "on_each_pair's_order": {"agree": 3, "disagree": 0}, "mean_difference": -0.0633, "mean_absolute_difference_as_percent_of_the_mean_size": 4.1, "mean_absolute_difference_in_changes_between_members_as_percent_of_their_mean_size": 33.8}, "r²SCAN-D4 against ωB97M-V": {"on_each_member's_sign": {"agree": 3, "disagree": 0}, "on_each_pair's_order": {"agree": 3, "disagree": 0}, "mean_difference": -0.28, "mean_absolute_difference_as_percent_of_the_mean_size": 14.9, "mean_absolute_difference_in_changes_between_members_as_percent_of_their_mean_size": 39.7}, "B2GP-PLYP-D3(BJ) against ωB97M-V": {"on_each_member's_sign": {"agree": 3, "disagree": 0}, "on_each_pair's_order": {"agree": 3, "disagree": 0}, "mean_difference": -0.0233, "mean_absolute_difference_as_percent_of_the_mean_size": 1.9, "mean_absolute_difference_in_changes_between_members_as_percent_of_their_mean_size": 16.2}, "CCSD(T) against ωB97M-V": {"on_each_member's_sign": {"agree": 3, "disagree": 0}, "on_each_pair's_order": {"agree": 3, "disagree": 0}, "mean_difference": -0.05, "mean_absolute_difference_as_percent_of_the_mean_size": 2.7, "mean_absolute_difference_in_changes_between_members_as_percent_of_their_mean_size": 17.6}}}]}